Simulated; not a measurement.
{"film": "amorphous SnO₂", "defect": "one added H", "series": "Added H atoms in amorphous SnO₂, from site to site", "method": "Plane-wave PAW DFT in our DFT code, at the one k-point (¼, ¼, ¼) and at the film's own fixed lattice. r²SCAN found the structures, with the middle of a smooth cutoff at 330 eV in the searches and then at 540 eV. HSE06, DD-PBE0 and HISS are single points at those structures, at 510 eV. DD-PBE0 has 1/ε∞ = 0.259 of exact exchange, by the film's calculated ε∞, and HISS is a double range-separated hybrid. An even number of electrons was relaxed without spin, and then tested for a lower magnetic state in r²SCAN, but in the hybrids only at saddles with a narrow gap. \"HSE06, relaxed\" is no single point, but has each structure converged again in HSE06. At each charge DFT relaxed starting structures about the site, and for a full shell that stayed there a learned potential proposed more. The lowest form at the site was taken, which needn't be the lowest in the cell. Where hops were searched, it then settled, step by step, into any lower minimum that it reaches with its electrons kept, either over less than 0.2 eV or, if that minimum is no hop away, by a way no higher than its lowest hop. Values are for the settled form unless they say otherwise. H was searched throughout one sphere, of radius 3.5 Å about an O, so its forms lie at different places. At +1 it's a hydroxyl. At −1 it was searched as H⁻ on metal, and separately as a hydroxyl beside two electrons that metals trap within 4.2 Å of the H, and a level takes the lower of those in each method unless it says otherwise. That second search mostly began by drawing two metals together as the O between them made way, or by making room for a lone pair on any Sn, Sb or Ge. It had no learned potential, hops or settling, so how fast its form arises is unknown, and charge 0 wasn't started from it. A hop moves an O or H by over 1.5 Å to another site, or changes what an H is bonded to. It keeps any trapped electrons at every minimum and saddle on its way, and in r²SCAN has a barrier back of at least 0.15 eV. Its barrier is r²SCAN's highest saddle over the start, with no zero-point energy or correction for images. Where it has several, those within 0.1 eV of that one were tested too, and some lower ones, as where its prefactor is large. Its rate adds the waiting time over any of them that lengthens the wait by a quarter or more in some method. An untested one may still be the slowest. A rate is along that one way, and counts no time in any minimum but the start. A hop's end may fall further. A single hop may be undone, so these aren't the activation energies of diffusion. Climbing-image nudged elastic bands (NEBs) ran towards the likeliest neighbouring minima. A saddle was sought at each hump, and any that converged was relaxed down both sides, until saddles, or NEBs with no hump, joined the two ends, or a few rounds had run. The lowest hops found are given, with each sort of end in turn. Rates are from harmonic transition-state theory with quantum modes and no thermal expansion, times Skodje and Truhlar's tunnelling factor for a parabolic barrier. A prefactor is one saddle's rate divided by exp(−barrier/kT), so it includes the zero-point energy, which the barrier leaves out. Every method's rate has r²SCAN's prefactor, in which any other mode within 15 cm⁻¹ of zero counts as 15. The modes are the whole cell's, at the lower cutoff. Structures and charges are r²SCAN's. A metal counts as bonded to O and to H within 2.6 and 2.35 Å for Sn. A bond to O is broken or made if it passes that by 0.15 Å on both sides. Coordinates are in Å from the O, the vacant site, the H or the middle of two H.", "film's_making": "The film is modelled by 6 cubic and periodic cells of 156 atoms, with no surface and no hydrogen of their own. They're fully oxidised (Sn at +4), so no cation dopes them, and they have no carriers. A learned potential cooled each from a melt, at 30 K/ps from 1,900 to 700 K, at no pressure. r²SCAN relaxed the cells to zero pressure, though a cube keeps a shear stress, mostly of 1 to 2 GPa, and aged them: it put a vacancy (neutral, and +2) or a proton at each O, or a hydride beside each metal atom, relaxed, undid that and relaxed again, and kept forms that were over 0.04 eV lower with no O–O or metal–metal bond. A wider search can still find lower ones. A sputtered or ALD film isn't made so, and its structure may differ.", "known_errors": "A random sample of defects was repeated, across some tens of amorphous oxides of In or Sn with various other cations. At the same structures, 55 r²SCAN barriers differed in VASP by 0.04 eV (root mean square; 5% of their mean). Against the RPA at the same structures, 227 barriers differed by 14% of their mean in r²SCAN, 8% in HSE06, 7% in DD-PBE0 and 18% in HISS (root mean squares). On average r²SCAN's were 7% lower, and HISS's 7% higher. The following tests are of the same methods in amorphous In–Ga–Zn oxides, and not in this film. At 34 sites r²SCAN's search was repeated with twice the effort and another seed. Of their 50 lowest barriers, 37 stayed within 0.05 eV. The rest moved by a median of 24%, and three several-fold, mostly as the defect began in another form. At the full cutoff and with opposite finite differences, 12 hops' r²SCAN prefactors moved by 0.08 of a decade (root mean square; 20%), but the harmonic approximation itself wasn't tested. Converged again in cells eight times as large, in r²SCAN at the lower cutoff, 61 barriers moved by 0.10 eV (root mean square; 12% of their mean), and most where the defect rearranges the film widely. Nine more had saddles whose filled level lay over r²SCAN's conduction edge or within 0.3 eV of it, and at least four of those ionised. Even with their electrons kept at the defect, the nine fell by 25% on average (17% in HSE06 at those structures), and two by over 75%. ", "lab_check": "Nothing that this method gives for defects in this film has been checked against measurements. Against six measured amorphous oxides with Sn or Mg, HSE06's gaps were on average 31% too narrow, and HISS's and DD-PBE0's 12 and 15% off (root mean squares). What follows is of the same method in oxides of In, Ga and Zn alone. We found no measurement of single hops in a film, or of H⁻'s, so only H⁺'s long-range diffusion was tested. For H⁺ in crystalline In₂O₃, HSE06's diffusivity at 450 °C was 6 times the measured one, within our bar of 30 times, but its activation energy was 44% (0.21 eV) too high, which misses our bar of 25%. In amorphous InGaZnO₄, HSE06's diffusivity (a geometric mean of eight cells) was off from four measured ones by a factor of 12 (from the logarithms' root mean square), within the bar of 30, being about 12 times too low at 100 °C and 19 times too high at 400. Its activation energy was 54% (0.44 eV) over the slope through those four, which misses the bar of 25%, and the other methods' were 46 to 68% over. The search was widened after the first comparison, in which HSE06 had a factor of 14 and 61%. The four are from one study, by way of a later paper's figure, of films rich in H whose ratio we took to be 1:1:1, and don't lie on one line: deuterium's slope up to 200 °C is 0.89 eV, and H's from 300 °C is 1.29. In crystalline ZnO, where we set no bar as measured slopes disagree, HSE06's diffusivity at 300 °C was about 85 times two measured ones, which traps may lower. Models of films' anneals and transistors' drift that were built on like calculations have missed their tests against measurements.", "cell": {"atoms": "Sn52 O104", "side_Å": 12.68, "film's_density_g/cm³": 6.41}, "site": "cell 1, site 122, an O that was chosen at random, apart from its cell's others", "charges": [{"charge": "+1", "start": {"hydrogen_is": "a hydroxyl", "hydrogen": [{"nearest_O_Å": 0.976, "next_O_Å": 2.01, "between_those_O_Å": 2.84, "nearest_O's_metals": "Sn at 2.08 Å (6 O), Sn at 2.16 Å (6 O)", "Bader_charge_e": 0.62}]}, "search": "15 relaxations at neighbouring places, 35 NEBs and 33 saddles", "hops": [{"hop": "the proton moves to another O", "saddles_on_the_way": 2, "H_moves_Å": [4.28], "film's_change": {"furthest_move": "O by 0.31 Å"}, "saddle": {"its_unstable_mode_moves_most": "H", "hydrogen": [{"nearest_O_Å": 0.972, "next_O_Å": 2.0, "between_those_O_Å": 2.77, "nearest_O's_metals": "Sn at 2.05 Å (6 O), Sn at 2.09 Å (6 O)", "Bader_charge_e": 0.61}], "atoms_within_3.5_Å_of_the_moving_H_xyz": "H 0.00 0.00 0.00; O -0.87 0.07 0.42; O 0.63 -0.48 -1.84; O 0.71 1.92 -1.18; Sn -0.78 1.45 1.92; Sn -2.14 -1.18 -0.69; O 2.21 -0.18 1.25; Sn 2.35 0.71 -0.98; Sn -0.37 1.11 -2.64; O 0.21 -0.07 3.01; O -2.17 0.15 -2.17; Sn 1.12 -2.39 -1.70; O 1.21 -2.91 0.27; O -0.97 -2.70 -1.49; O 1.17 2.18 2.15; O 2.88 -1.30 -0.97; O -2.27 -2.38 0.89; O -0.73 3.23 0.91", "imaginary_wavenumber_cm⁻¹": 232}, "end": {"hydrogen_is": "a hydroxyl", "hydrogen": [{"nearest_O_Å": 0.98, "next_O_Å": 2.19, "between_those_O_Å": 3.0, "nearest_O's_metals": "Sn at 2.07 Å (6 O), Sn at 2.12 Å (6 O)", "Bader_charge_e": 0.63}]}, "end_over_the_start_eV": {"r²SCAN": 0.69, "HSE06": 0.65, "DD-PBE0": 0.65, "HISS": 0.68, "HSE06, relaxed": 0.63}, "barrier_eV": {"r²SCAN": 0.85, "HSE06": 0.81, "DD-PBE0": 0.82, "HISS": 0.86}, "barrier's_range_across_methods": {"eV": 0.04, "percent_of_their_mean": 5}, "zero-point_change_eV": -0.02, "rates": {"100 °C": {"prefactor_THz": 20.0, "log10_of_the_rate_per_second": {"r²SCAN": 1.9, "HSE06": 2.3, "DD-PBE0": 2.2, "HISS": 1.7}, "range_in_decades": 0.6, "H's_rate_over_D's": 1.4}, "250 °C": {"prefactor_THz": 20.0, "log10_of_the_rate_per_second": {"r²SCAN": 5.1, "HSE06": 5.4, "DD-PBE0": 5.4, "HISS": 5.0}, "range_in_decades": 0.4, "H's_rate_over_D's": 1.3}, "400 °C": {"prefactor_THz": 20.0, "log10_of_the_rate_per_second": {"r²SCAN": 7.0, "HSE06": 7.2, "DD-PBE0": 7.1, "HISS": 6.9}, "range_in_decades": 0.3, "H's_rate_over_D's": 1.3}}, "notes": ["At the saddle, a run in relaxed HSE06 failed."]}, {"hop": "the proton moves to another O", "saddles_on_the_way": 1, "H_moves_Å": [1.48], "film's_change": {"furthest_move": "O by 0.70 Å", "move_over_0.5_Å": "1 O"}, "saddle": {"its_unstable_mode_moves_most": "H", "hydrogen": [{"nearest_O_Å": 1.217, "next_O_Å": 1.25, "between_those_O_Å": 2.37, "nearest_O's_metals": "Sn at 1.93 Å (6 O), Sn at 2.11 Å (6 O)", "Bader_charge_e": 0.59}], "atoms_within_3.5_Å_of_the_moving_H_xyz": "H 0.00 0.00 0.00; O 0.99 -0.59 -0.38; O -1.01 0.01 0.74; Sn 0.39 -1.44 1.46; O -0.78 0.17 -2.09; Sn -2.18 -0.97 -0.59; Sn 1.63 0.64 -1.73; O 1.45 0.07 2.16; O -1.00 -2.47 0.11; O -0.01 2.54 1.62; O 2.19 2.21 -0.38; O -1.25 2.76 -0.88", "imaginary_wavenumber_cm⁻¹": 1056}, "end": {"hydrogen_is": "a hydroxyl", "hydrogen": [{"nearest_O_Å": 0.997, "next_O_Å": 1.73, "between_those_O_Å": 2.56, "nearest_O's_metals": "Sn at 1.97 Å (6 O), Sn at 2.23 Å (6 O)", "Bader_charge_e": 0.6}]}, "end_over_the_start_eV": {"r²SCAN": 1.01, "HSE06": 0.92, "DD-PBE0": 0.92, "HISS": 0.89, "HSE06, relaxed": 0.92}, "barrier_eV": {"r²SCAN": 1.18, "HSE06": 1.13, "DD-PBE0": 1.13, "HISS": 1.15, "HSE06, relaxed": 1.13}, "barrier's_range_across_methods": {"eV": 0.05, "percent_of_their_mean": 5}, "zero-point_change_eV": -0.09, "rates": {"100 °C": {"prefactor_THz": 99.0, "log10_of_the_rate_per_second": {"r²SCAN": -2.0, "HSE06": -1.3, "DD-PBE0": -1.3, "HISS": -1.6, "HSE06, relaxed": -1.3}, "range_in_decades": 0.7, "H's_rate_over_D's": 3.9}, "250 °C": {"prefactor_THz": 35.0, "log10_of_the_rate_per_second": {"r²SCAN": 2.1, "HSE06": 2.7, "DD-PBE0": 2.6, "HISS": 2.4, "HSE06, relaxed": 2.7}, "range_in_decades": 0.5, "H's_rate_over_D's": 2.8}, "400 °C": {"prefactor_THz": 20.0, "log10_of_the_rate_per_second": {"r²SCAN": 4.4, "HSE06": 4.8, "DD-PBE0": 4.8, "HISS": 4.7, "HSE06, relaxed": 4.8}, "range_in_decades": 0.4, "H's_rate_over_D's": 2.3}}}, {"hop": "the proton moves to another O", "saddles_on_the_way": 1, "H_moves_Å": [2.2], "film's_change": {"furthest_move": "Sn by 0.20 Å"}, "saddle": {"its_unstable_mode_moves_most": "H", "hydrogen": [{"nearest_O_Å": 1.248, "next_O_Å": 1.29, "between_those_O_Å": 2.36, "nearest_O's_metals": "Sn at 2.01 Å (6 O), Sn at 2.06 Å (6 O)", "Bader_charge_e": 0.62}], "atoms_within_3.5_Å_of_the_moving_H_xyz": "H 0.00 0.00 0.00; O 1.07 -0.36 0.53; O -1.05 -0.58 -0.48; O -0.36 2.05 0.30; Sn 0.34 -2.09 -0.31; Sn -0.97 1.52 2.26; O 1.30 -1.64 -2.00; O 1.85 1.65 -1.70; O -0.93 -0.40 2.85; Sn 2.78 0.04 1.52; Sn 1.29 0.03 -3.02; O -2.81 0.68 1.59; Sn -2.39 -1.43 -1.84; O 0.24 -2.75 1.89; O 0.98 1.98 2.58; Sn 1.33 3.14 0.67; O -1.00 -0.35 -3.33", "imaginary_wavenumber_cm⁻¹": 1554}, "end": {"hydrogen_is": "a hydroxyl", "hydrogen": [{"nearest_O_Å": 0.977, "next_O_Å": 2.2, "between_those_O_Å": 3.09, "nearest_O's_metals": "Sn at 2.04 Å (6 O), Sn at 2.15 Å (6 O)", "Bader_charge_e": 0.62}]}, "end_over_the_start_eV": {"r²SCAN": 0.29, "HSE06": 0.31, "DD-PBE0": 0.31, "HISS": 0.34}, "barrier_eV": {"r²SCAN": 1.33, "HSE06": 1.43, "DD-PBE0": 1.45, "HISS": 1.66, "HSE06, relaxed": 1.43}, "barrier's_range_across_methods": {"eV": 0.33, "percent_of_their_mean": 23}, "zero-point_change_eV": -0.16, "rates": {"100 °C": {"prefactor_THz": 21000.0, "log10_of_the_rate_per_second": {"r²SCAN": -1.6, "HSE06": -3.0, "DD-PBE0": -3.3, "HISS": -6.1, "HSE06, relaxed": -3.0}, "range_in_decades": 4.5, "H's_rate_over_D's": 23.0}, "250 °C": {"prefactor_THz": 1000.0, "log10_of_the_rate_per_second": {"r²SCAN": 2.2, "HSE06": 1.2, "DD-PBE0": 1.0, "HISS": -1.0, "HSE06, relaxed": 1.3}, "range_in_decades": 3.2, "H's_rate_over_D's": 4.7}, "400 °C": {"prefactor_THz": 360.0, "log10_of_the_rate_per_second": {"r²SCAN": 4.6, "HSE06": 3.8, "DD-PBE0": 3.7, "HISS": 2.1, "HSE06, relaxed": 3.9}, "range_in_decades": 2.5, "H's_rate_over_D's": 3.0}}, "notes": ["At the end, relaxing in HSE06 led to another structure, with a move of 0.5 Å, so that has no value."]}]}, {"charge": "−1", "start": {"hydrogen_is": "H on metal", "hydrogen": [{"nearest_O_Å": 2.337, "its_metals": "Sn at 1.71 Å (5 O)", "Bader_charge_e": -0.31}]}, "search": "22 relaxations at neighbouring places, 8 NEBs and 11 saddles", "ionising": "It can give electrons to the conduction band, as it becomes a hydroxyl. In r²SCAN the lowest such way found has its top 0.66 eV over the start. That is only an upper bound, and has no rate, since the band lies well over its true edge at this k-point. That way is lower than any hop that was found at this charge, so in r²SCAN it would probably ionise first.", "hops": [{"hop": "from H on metal to a hydroxyl", "saddles_on_the_way": 1, "H_moves_Å": [2.67], "film's_change": {"furthest_move": "O by 0.85 Å", "move_over_0.5_Å": "4 O and 1 Sn", "bonds_broken": "3 Sn–O", "bonds_made": "1 Sn–O"}, "saddle": {"its_unstable_mode_moves_most": "H", "hydrogen": [{"nearest_O_Å": 1.559, "its_metals": "Sn at 1.70 Å (4 O)", "Bader_charge_e": -0.06}], "atoms_within_3.5_Å_of_the_moving_H_xyz": "H 0.00 0.00 0.00; O -1.30 0.86 0.12; Sn 1.22 -0.38 1.12; O -0.59 -1.22 -2.00; Sn -2.22 -0.40 -1.09; O 2.27 1.13 0.29; O 0.28 -2.16 1.72; O 1.04 1.16 -2.42; Sn 1.12 2.51 -1.02; O 0.43 0.29 2.96; O -1.93 -2.34 -0.18; O 0.47 3.11 0.83; Sn -1.61 2.79 0.63; Sn -0.26 0.10 -3.45", "imaginary_wavenumber_cm⁻¹": 830}, "end": {"hydrogen_is": "a hydroxyl", "hydrogen": [{"nearest_O_Å": 0.99, "next_O_Å": 2.78, "between_those_O_Å": 3.37, "nearest_O's_metals": "Sn at 2.04 Å (6 O), Sn at 2.15 Å (6 O)", "Bader_charge_e": 0.48}], "trapped_electrons": {"of_the_highest_filled_level": "Sn with 4 O has 22% (and gains 0.81 e)"}}, "end_over_the_start_eV": {"r²SCAN": 0.31, "HSE06": 0.24, "DD-PBE0": 0.28, "HISS": 0.52, "HSE06, relaxed": 0.2}, "barrier_eV": {"r²SCAN": 1.31, "HSE06": 1.28, "DD-PBE0": 1.3, "HISS": 1.38, "HSE06, relaxed": 1.29}, "barrier's_range_across_methods": {"eV": 0.1, "percent_of_their_mean": 8}, "zero-point_change_eV": -0.03, "rates": {"100 °C": {"prefactor_THz": 44.0, "log10_of_the_rate_per_second": {"HSE06": -3.7, "DD-PBE0": -3.9, "HISS": -5.0, "HSE06, relaxed": -3.8}, "range_in_decades": 1.4, "H's_rate_over_D's": 2.0}, "250 °C": {"prefactor_THz": 31.0, "log10_of_the_rate_per_second": {"HSE06": 1.1, "DD-PBE0": 1.0, "HISS": 0.2, "HSE06, relaxed": 1.1}, "range_in_decades": 1.0, "H's_rate_over_D's": 1.7}, "400 °C": {"prefactor_THz": 27.0, "log10_of_the_rate_per_second": {"HSE06": 3.8, "DD-PBE0": 3.7, "HISS": 3.1, "HSE06, relaxed": 3.8}, "range_in_decades": 0.8, "H's_rate_over_D's": 1.6}}, "notes": ["At the saddle, in r²SCAN, the highest filled level lies over the conduction edge or within 0.3 eV of it, so in a larger cell the band may take its electrons.", "At the end, in r²SCAN and HSE06, the highest filled level lies over the conduction edge or within 0.3 eV of it, so in a larger cell the band may take its electrons."]}]}], "note_on_the_runs": "A run of rough relaxations has up to four, with the time of all and the steps of the longest.", "run_times": ["rough r²SCAN relaxations of a search, in our DFT code, 10 runs (157 atoms): 198 to 2,946 s each on 4 vCPUs (AMD EPYC, Intel Xeon).", "rough r²SCAN bands, with their saddles and descents, in our DFT code, 43 runs (157 atoms): 153 to 5,359 s each on 4 vCPUs (AMD EPYC, Intel Xeon).", "r²SCAN saddle search and single point, in our DFT code, 5 runs (157 atoms): 212 to 637 s each on 8 vCPUs (AMD EPYC, Intel Xeon).", "single points in HSE06, DD-PBE0, HISS, with the search for lower states, in our DFT code, 7 runs (157 atoms): 554 to 1,813 s each on 16 vCPUs (AMD EPYC, Intel Xeon).", "r²SCAN relaxation and single point, in our DFT code, 4 runs (157 atoms): 180 to 688 s each on 8 vCPUs (AMD EPYC, Intel Xeon).", "HSE06 relaxation and single point, in our DFT code, 4 runs (157 atoms): 360 to 440 s each on 16 vCPUs (AMD EPYC).", "the whole cell's rough r²SCAN force constants, by finite differences, in our DFT code, 6 runs (157 atoms): 2,407 to 3,784 s each on 16 vCPUs (AMD EPYC, Intel Xeon).", "HSE06 saddle search and single point, in our DFT code, 3 runs (157 atoms): 592 to 1,556 s each on 16 vCPUs (AMD EPYC, Intel Xeon).", "single points in HSE06, DD-PBE0, HISS, with the search for lower states, in our DFT code (157 atoms): 2,554 s on 32 vCPUs (Intel Xeon)."]}